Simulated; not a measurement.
{"material": "amorphous Sc₀.₆Nd₀.₄O₁.₅ on 4H-SiC", "family": "amorphous insulators on GaN and silicon carbide", "design": {"channel": "4H-SiC", "host": "Sc", "guest": "Nd", "share": 0.4, "nitrogen": 0}, "what": "one periodic stack of amorphous Sc₀.₆Nd₀.₄O₁.₅ and 4H-SiC(0001), with two interfaces", "formula": "Nd15Sc23C120H24O69Si120", "method": "Quenched from the melt with the learned potential PET-MAD, and partly relaxed in r²SCAN (our DFT code) with the channel's inner planes held. The barriers use this stack's line-up, HSE06 edges for the channel, and dielectric-dependent PBE0 edges for the vibrating glass. The channel is two mirrored halves, whose backs are capped with hydrogen and face each other across a gap.", "check_against_measurements": {"summary": "Barriers for holes were compared with 18 photoemission values from three groups, mostly of simple oxides on GaN. A change of insulator within one group's values was 0.63 eV off, against 1.03 eV for predicting no change, but among the metal oxides alone it was hardly better than predicting no change. Barriers for electrons failed the same check (1.6 eV off, no better than no change), and oxynitrides, the interface's own dipole and the other properties are unchecked.", "properties": {"barrier for holes": {"bar": "missed, with an error in a change of 0.63 eV, where 0.5 was allowed and predicting no change gives 1.03", "least_change_taken_as_resolved": "0.65 eV"}}, "failed": {"barrier for electrons": "an error in a change of 1.63 eV, against a bar of 0.50 and 1.60 for predicting no change"}}, "known_limit": "Against 12 measured cases on GaN and SiC, ten of this method's conduction edges were within about 0.8 eV, as often high as low. MgO's was about 3 eV too low, and that of an oxide of Al and Ti 1.5 eV too high. So a change in the barrier for electrons between insulators was no better than predicting none. Where our DFT code holds a lanthanide's 4f shell in the core, it uses pslibrary's PAW files with an added f projector. That projector was set by agreement with VASP, so a repeat in VASP isn't wholly independent.", "caveats": ["The learned potential treated Nd as La. DFT has Nd with its 4f shell in the core, so the edges leave out any 4f levels.", "By our own rule, a cell is partly crystallised if its cations' strongest Bragg peak is over half a perfect crystal's. Glassy ones have 0.15 to 0.4 of it, and some lie between.", "The hybrid's gaps of these glasses can miss those of real films by about 2 eV either way. Silica's is 9.9 eV against a measured 8.9 (Afanas'ev and Stesmans, 2000), and MgO's barriers on GaN are 2.3 eV for holes and 0.1 for electrons, against a measured 1.2 and 2.8 (Supardan and colleagues, 2019)."], "quench_ps": 13.8, "partly_crystallised": false, "strongest_bragg_peak_of_the_cations": 0.326, "barriers_ev": {"electrons": 0.42, "holes": 1.98}, "r2scan_gap_at_one_k_point_ev": 2.58, "largest_force_left_ev_angstrom": 0.164, "structure_from_learned_potential": {"lattice_angstrom": [[9.228, 5.328, 0.0], [-9.228, 5.328, 0.0], [0.0, 0.0, 45.413]], "sites_fractional": [["Si", 0.0043, 0.503, 0.6043], ["Si", 0.1717, 0.8367, 0.6009], ["Si", 0.0027, 0.9998, 0.6041], ["Si", 0.1683, 0.3363, 0.6053], ["Si", 0.3363, 0.6689, 0.6033], ["Si", 0.3324, 0.1662, 0.6043], ["Si", 0.499, 0.5007, 0.6042], ["Si", 0.6701, 0.837, 0.6042], ["Si", 0.5032, 0.0025, 0.6027], ["Si", 0.6668, 0.3352, 0.6031], ["Si", 0.835, 0.6649, 0.6036], ["Si", 0.8348, 0.1691, 0.6046], ["C", 0.1694, 0.6676, 0.5892], ["C", 0.3374, 0.0042, 0.5888], ["C", 0.1675, 0.1686, 0.5907], ["C", 0.3339, 0.501, 0.5901], ["C", 0.5028, 0.8351, 0.59], ["C", 0.4989, 0.3342, 0.5903], ["C", 0.6677, 0.6677, 0.5904], ["C", 0.8364, 0.0021, 0.5905], ["C", 0.669, 0.1692, 0.5896], ["C", 0.8361, 0.4999, 0.5899], ["C", 0.0009, 0.8335, 0.5897], ["C", 0.0022, 0.3355, 0.5907], ["Si", 0.1669, 0.6662, 0.5478], ["Si", 0.3344, 0.0013, 0.5476], ["Si", 0.1667, 0.1672, 0.5485], ["Si", 0.3332, 0.4999, 0.5483], ["Si", 0.5005, 0.8335, 0.5481], ["Si", 0.4994, 0.3333, 0.5483], ["Si", 0.6666, 0.6668, 0.5484], ["Si", 0.8339, 0.0004, 0.5484], ["Si", 0.6673, 0.1672, 0.548], ["Si", 0.834, 0.4998, 0.5481], ["Si", 0.9996, 0.8334, 0.5479], ["Si", 0.0004, 0.3337, 0.5486], ["C", 0.1667, 0.5, 0.5343], ["C", 0.3333, 0.8333, 0.5343], ["C", 0.1667, 1.0, 0.5343], ["C", 0.3333, 0.3333, 0.5343], ["C", 0.5, 0.6667, 0.5343], ["C", 0.5, 0.1667, 0.5343], ["C", 0.6667, 0.5, 0.5343], ["C", 0.8333, 0.8333, 0.5343], ["C", 0.6667, 1.0, 0.5343], ["C", 0.8333, 0.3333, 0.5343], ["C", 0.0, 0.6667, 0.5343], ["C", 0.0, 0.1667, 0.5343], ["Si", 0.1667, 0.5, 0.4926], ["Si", 0.3333, 0.8333, 0.4926], ["Si", 0.1667, 1.0, 0.4926], ["Si", 0.3333, 0.3333, 0.4926], ["Si", 0.5, 0.6667, 0.4926], ["Si", 0.5, 0.1667, 0.4926], ["Si", 0.6667, 0.5, 0.4926], ["Si", 0.8333, 0.8333, 0.4926], ["Si", 0.6667, 1.0, 0.4926], ["Si", 0.8333, 0.3333, 0.4926], ["Si", 0.0, 0.6667, 0.4926], ["Si", 0.0, 0.1667, 0.4926], ["C", 0.1667, 0.6667, 0.4787], ["C", 0.3333, 0.0, 0.4787], ["C", 0.1667, 0.1667, 0.4787], ["C", 0.3333, 0.5, 0.4787], ["C", 0.5, 0.8333, 0.4787], ["C", 0.5, 0.3333, 0.4787], ["C", 0.6667, 0.6667, 0.4787], ["C", 0.8333, 0.0, 0.4787], ["C", 0.6667, 0.1667, 0.4787], ["C", 0.8333, 0.5, 0.4787], ["C", 0.0, 0.8333, 0.4787], ["C", 0.0, 0.3333, 0.4787], ["Si", 0.1667, 0.6667, 0.4371], ["Si", 0.3333, 0.0, 0.4371], ["Si", 0.1667, 0.1667, 0.4371], ["Si", 0.3333, 0.5, 0.4371], ["Si", 0.5, 0.8333, 0.4371], ["Si", 0.5, 0.3333, 0.4371], ["Si", 0.6667, 0.6667, 0.4371], ["Si", 0.8333, 0.0, 0.4371], ["Si", 0.6667, 0.1667, 0.4371], ["Si", 0.8333, 0.5, 0.4371], ["Si", 0.0, 0.8333, 0.4371], ["Si", 0.0, 0.3333, 0.4371], ["C", 1.0, 0.5, 0.4234], ["C", 0.1667, 0.8333, 0.4234], ["C", 0.0, 0.0, 0.4234], ["C", 0.1667, 0.3333, 0.4234], ["C", 0.3333, 0.6667, 0.4234], ["C", 0.3333, 0.1667, 0.4234], ["C", 0.5, 0.5, 0.4234], ["C", 0.6667, 0.8333, 0.4234], ["C", 0.5, 1.0, 0.4234], ["C", 0.6667, 0.3333, 0.4234], ["C", 0.8333, 0.6667, 0.4234], ["C", 0.8333, 0.1667, 0.4234], ["Si", 1.0, 0.5, 0.3817], ["Si", 0.1667, 0.8333, 0.3817], ["Si", 0.0, 0.0, 0.3817], ["Si", 0.1667, 0.3333, 0.3817], ["Si", 0.3333, 0.6667, 0.3817], ["Si", 0.3333, 0.1667, 0.3817], ["Si", 0.5, 0.5, 0.3817], ["Si", 0.6667, 0.8333, 0.3817], ["Si", 0.5, 1.0, 0.3817], ["Si", 0.6667, 0.3333, 0.3817], ["Si", 0.8333, 0.6667, 0.3817], ["Si", 0.8333, 0.1667, 0.3817], ["C", 0.1667, 0.6667, 0.3678], ["C", 0.3333, 0.0, 0.3678], ["C", 0.1667, 0.1667, 0.3678], ["C", 0.3333, 0.5, 0.3678], ["C", 0.5, 0.8333, 0.3678], ["C", 0.5, 0.3333, 0.3678], ["C", 0.6667, 0.6667, 0.3678], ["C", 0.8333, 0.0, 0.3678], ["C", 0.6667, 0.1667, 0.3678], ["C", 0.8333, 0.5, 0.3678], ["C", 0.0, 0.8333, 0.3678], ["C", 0.0, 0.3333, 0.3678], ["H", 0.1667, 0.6667, 0.3442], ["H", 0.3333, 0.0, 0.3442], ["H", 0.1667, 0.1667, 0.3442], ["H", 0.3333, 0.5, 0.3442], ["H", 0.5, 0.8333, 0.3442], ["H", 0.5, 0.3333, 0.3442], ["H", 0.6667, 0.6667, 0.3442], ["H", 0.8333, 0.0, 0.3442], ["H", 0.6667, 0.1667, 0.3442], ["H", 0.8333, 0.5, 0.3442], ["H", 0.0, 0.8333, 0.3442], ["H", 0.0, 0.3333, 0.3442], ["Si", 0.0009, 0.5053, 0.9986], ["Si", 0.1661, 0.8363, 0.9998], ["Si", 0.9963, 0.0018, 0.9991], ["Si", 0.172, 0.3348, 0.0008], ["Si", 0.3338, 0.6686, 0.0007], ["Si", 0.3341, 0.1676, 0.9995], ["Si", 0.5036, 0.5038, 0.0008], ["Si", 0.6634, 0.8338, 0.0015], ["Si", 0.5006, 0.0014, 0.0009], ["Si", 0.6685, 0.3364, 0.9982], ["Si", 0.8346, 0.6707, 0.9984], ["Si", 0.8357, 0.1717, 0.0011], ["C", 0.1668, 0.6695, 0.0134], ["C", 0.334, 0.0022, 0.0137], ["C", 0.1667, 0.166, 0.0134], ["C", 0.3358, 0.5025, 0.0141], ["C", 0.4983, 0.8348, 0.0149], ["C", 0.5009, 0.3348, 0.0132], ["C", 0.6683, 0.669, 0.0141], ["C", 0.8317, 0.002, 0.0139], ["C", 0.6674, 0.1696, 0.0135], ["C", 0.8338, 0.5025, 0.0128], ["C", 0.0001, 0.8369, 0.0132], ["C", 0.0046, 0.3385, 0.0134], ["Si", 0.1663, 0.6671, 0.0552], ["Si", 0.3332, 0.0004, 0.0554], ["Si", 0.1666, 0.1661, 0.0553], ["Si", 0.3338, 0.5004, 0.0557], ["Si", 0.4995, 0.8336, 0.056], ["Si", 0.5004, 0.3335, 0.0551], ["Si", 0.6672, 0.6668, 0.0555], ["Si", 0.8333, 0.0003, 0.0555], ["Si", 0.6667, 0.1674, 0.0553], ["Si", 0.8333, 0.5004, 0.0547], ["Si", 0.9999, 0.8339, 0.055], ["Si", 0.0009, 0.3346, 0.0553], ["C", 0.1667, 0.5, 0.0692], ["C", 0.3333, 0.8333, 0.0692], ["C", 0.1667, 1.0, 0.0692], ["C", 0.3333, 0.3333, 0.0692], ["C", 0.5, 0.6667, 0.0692], ["C", 0.5, 0.1667, 0.0692], ["C", 0.6667, 0.5, 0.0692], ["C", 0.8333, 0.8333, 0.0692], ["C", 0.6667, 1.0, 0.0692], ["C", 0.8333, 0.3333, 0.0692], ["C", 0.0, 0.6667, 0.0692], ["C", 0.0, 0.1667, 0.0692], ["Si", 0.1667, 0.5, 0.1109], ["Si", 0.3333, 0.8333, 0.1109], ["Si", 0.1667, 1.0, 0.1109], ["Si", 0.3333, 0.3333, 0.1109], ["Si", 0.5, 0.6667, 0.1109], ["Si", 0.5, 0.1667, 0.1109], ["Si", 0.6667, 0.5, 0.1109], ["Si", 0.8333, 0.8333, 0.1109], ["Si", 0.6667, 1.0, 0.1109], ["Si", 0.8333, 0.3333, 0.1109], ["Si", 0.0, 0.6667, 0.1109], ["Si", 0.0, 0.1667, 0.1109], ["C", 0.1667, 0.6667, 0.1248], ["C", 0.3333, 0.0, 0.1248], ["C", 0.1667, 0.1667, 0.1248], ["C", 0.3333, 0.5, 0.1248], ["C", 0.5, 0.8333, 0.1248], ["C", 0.5, 0.3333, 0.1248], ["C", 0.6667, 0.6667, 0.1248], ["C", 0.8333, 0.0, 0.1248], ["C", 0.6667, 0.1667, 0.1248], ["C", 0.8333, 0.5, 0.1248], ["C", 0.0, 0.8333, 0.1248], ["C", 0.0, 0.3333, 0.1248], ["Si", 0.1667, 0.6667, 0.1663], ["Si", 0.3333, 0.0, 0.1663], ["Si", 0.1667, 0.1667, 0.1663], ["Si", 0.3333, 0.5, 0.1663], ["Si", 0.5, 0.8333, 0.1663], ["Si", 0.5, 0.3333, 0.1663], ["Si", 0.6667, 0.6667, 0.1663], ["Si", 0.8333, 0.0, 0.1663], ["Si", 0.6667, 0.1667, 0.1663], ["Si", 0.8333, 0.5, 0.1663], ["Si", 0.0, 0.8333, 0.1663], ["Si", 0.0, 0.3333, 0.1663], ["C", 1.0, 0.5, 0.1801], ["C", 0.1667, 0.8333, 0.1801], ["C", 0.0, 0.0, 0.1801], ["C", 0.1667, 0.3333, 0.1801], ["C", 0.3333, 0.6667, 0.1801], ["C", 0.3333, 0.1667, 0.1801], ["C", 0.5, 0.5, 0.1801], ["C", 0.6667, 0.8333, 0.1801], ["C", 0.5, 1.0, 0.1801], ["C", 0.6667, 0.3333, 0.1801], ["C", 0.8333, 0.6667, 0.1801], ["C", 0.8333, 0.1667, 0.1801], ["Si", 1.0, 0.5, 0.2218], ["Si", 0.1667, 0.8333, 0.2218], ["Si", 0.0, 0.0, 0.2218], ["Si", 0.1667, 0.3333, 0.2218], ["Si", 0.3333, 0.6667, 0.2218], ["Si", 0.3333, 0.1667, 0.2218], ["Si", 0.5, 0.5, 0.2218], ["Si", 0.6667, 0.8333, 0.2218], ["Si", 0.5, 1.0, 0.2218], ["Si", 0.6667, 0.3333, 0.2218], ["Si", 0.8333, 0.6667, 0.2218], ["Si", 0.8333, 0.1667, 0.2218], ["C", 0.1667, 0.6667, 0.2357], ["C", 0.3333, 0.0, 0.2357], ["C", 0.1667, 0.1667, 0.2357], ["C", 0.3333, 0.5, 0.2357], ["C", 0.5, 0.8333, 0.2357], ["C", 0.5, 0.3333, 0.2357], ["C", 0.6667, 0.6667, 0.2357], ["C", 0.8333, 0.0, 0.2357], ["C", 0.6667, 0.1667, 0.2357], ["C", 0.8333, 0.5, 0.2357], ["C", 0.0, 0.8333, 0.2357], ["C", 0.0, 0.3333, 0.2357], ["H", 0.1667, 0.6667, 0.2592], ["H", 0.3333, 0.0, 0.2592], ["H", 0.1667, 0.1667, 0.2592], ["H", 0.3333, 0.5, 0.2592], ["H", 0.5, 0.8333, 0.2592], ["H", 0.5, 0.3333, 0.2592], ["H", 0.6667, 0.6667, 0.2592], ["H", 0.8333, 0.0, 0.2592], ["H", 0.6667, 0.1667, 0.2592], ["H", 0.8333, 0.5, 0.2592], ["H", 0.0, 0.8333, 0.2592], ["H", 0.0, 0.3333, 0.2592], ["O", 0.0032, 0.5036, 0.9625], ["Nd", 0.7815, 0.9961, 0.9301], ["O", 0.3164, 0.0401, 0.7832], ["Nd", 0.4836, 0.9703, 0.8053], ["O", 0.149, 0.4927, 0.7537], ["O", 0.502, 0.508, 0.964], ["O", 0.4819, 0.6879, 0.7562], ["Nd", 0.4223, 0.5468, 0.8028], ["O", 0.8709, 0.2401, 0.7602], ["O", 0.9665, 0.2381, 0.9075], ["Sc", 0.1635, 0.97, 0.6683], ["O", 0.7382, 0.6125, 0.6996], ["O", 0.0471, 0.7462, 0.686], ["O", 0.6467, 0.8274, 0.9659], ["O", 0.2001, 0.8185, 0.7423], ["O", 0.5099, 0.0078, 0.639], ["O", 0.1732, 0.045, 0.8665], ["Sc", 0.3254, 0.6009, 0.8761], ["O", 0.4944, 0.5065, 0.6409], ["Sc", 0.2983, 0.6878, 0.7416], ["Nd", 0.8269, 0.4677, 0.6772], ["Nd", 0.9547, 0.7885, 0.7264], ["O", 0.6733, 0.8396, 0.6407], ["O", 0.4479, 0.7904, 0.9094], ["O", 0.6572, 0.3345, 0.6392], ["Sc", 0.9614, 0.477, 0.7626], ["O", 0.948, 0.2003, 0.8338], ["Sc", 0.4645, 0.2735, 0.7832], ["Sc", 0.3602, 0.0233, 0.7332], ["O", 0.1737, 0.6549, 0.8705], ["Nd", 0.9779, 0.1435, 0.6737], ["Nd", 0.7864, 0.5788, 0.9178], ["O", 0.8363, 0.1689, 0.6403], ["O", 0.6603, 0.2093, 0.6928], ["O", 0.4866, 0.3047, 0.9112], ["Sc", 0.5314, 0.1669, 0.9346], ["Nd", 0.9864, 0.0141, 0.8219], ["O", 0.5199, 0.6579, 0.6898], ["O", 0.0623, 0.7634, 0.828], ["O", 0.8481, 0.184, 0.965], ["O", 0.0104, 0.7747, 0.9014], ["O", 0.1859, 0.8455, 0.6366], ["Sc", 0.6807, 0.2308, 0.7377], ["O", 0.7582, 0.9721, 0.877], ["O", 0.9719, 0.9905, 0.7694], ["O", 0.6625, 0.33, 0.9622], ["Sc", 0.6717, 0.67, 0.6617], ["O", 0.0161, 0.5176, 0.641], ["O", 0.9325, 0.4484, 0.809], ["Sc", 0.5038, 0.6701, 0.9365], ["Sc", 0.1754, 0.6926, 0.6635], ["O", 0.5249, 0.9851, 0.7405], ["Nd", 0.5133, 0.4936, 0.7289], ["O", 0.4955, 0.9977, 0.9643], ["O", 0.5048, 0.7427, 0.8534], ["O", 0.7076, 0.9986, 0.7984], ["Sc", 0.0222, 0.346, 0.9443], ["Sc", 0.84, 0.1835, 0.8705], ["Sc", 0.3282, 0.5084, 0.6702], ["O", 0.7947, 0.7947, 0.827], ["Nd", 0.7836, 0.573, 0.8166], ["O", 0.3278, 0.1525, 0.6409], ["Sc", 0.3643, 0.35, 0.9378], ["O", 0.7125, 0.5725, 0.8668], ["O", 0.3127, 0.3408, 0.7713], ["O", 0.9851, 0.0055, 0.9631], ["O", 0.3418, 0.9881, 0.9128], ["Sc", 0.8071, 0.2194, 0.8053], ["Sc", 0.1602, 0.8433, 0.8668], ["O", 0.7779, 0.9826, 0.7045], ["O", 0.4624, 0.3463, 0.8247], ["O", 0.2661, 0.3705, 0.7044], ["O", 0.2781, 0.6604, 0.6969], ["Nd", 0.1246, 0.9798, 0.9265], ["O", 0.8324, 0.4393, 0.7289], ["O", 0.2652, 0.7274, 0.7955], ["O", 0.173, 0.8418, 0.9636], ["O", 0.0896, 0.0284, 0.7039], ["O", 0.688, 0.7331, 0.9127], ["O", 0.1834, 0.3327, 0.9641], ["O", 0.8261, 0.6513, 0.6394], ["Sc", 0.3329, 0.8355, 0.9402], ["O", 0.1728, 0.3437, 0.6417], ["O", 0.3344, 0.6708, 0.6398], ["O", 0.9504, 0.6671, 0.7718], ["Nd", 0.4291, 0.2036, 0.8632], ["O", 0.352, 0.4943, 0.9113], ["Sc", 0.1469, 0.8246, 0.786], ["Sc", 0.1281, 0.5875, 0.8278], ["Nd", 0.553, 0.8971, 0.6815], ["O", 0.4886, 0.2465, 0.7374], ["O", 0.6068, 0.512, 0.7775], ["Nd", 0.7216, 0.9206, 0.7544], ["O", 0.8359, 0.6767, 0.9631], ["O", 0.3422, 0.6747, 0.9644], ["O", 0.3361, 0.1697, 0.9627], ["O", 0.65, 0.118, 0.9064], ["O", 0.3804, 0.9561, 0.8526], ["O", 0.0143, 0.9986, 0.6407], ["O", 0.2453, 0.4944, 0.8377], ["Nd", 0.1129, 0.2468, 0.745], ["Sc", 0.692, 0.7523, 0.8665], ["O", 0.666, 0.1524, 0.8456], ["Sc", 0.5372, 0.9492, 0.877], ["Sc", 0.5036, 0.1617, 0.6629], ["O", 0.3503, 0.9993, 0.689], ["O", 0.6304, 0.2271, 0.7865]]}, "structure_after_r2scan": {"lattice_angstrom": [[9.228, 5.328, 0.0], [-9.228, 5.328, 0.0], [0.0, 0.0, 45.413]], "sites_fractional": [["Si", 0.0017, 0.5002, 0.6042], ["Si", 0.1699, 0.8344, 0.601], ["Si", 0.0009, 0.9976, 0.6038], ["Si", 0.1658, 0.3336, 0.6056], ["Si", 0.3354, 0.6673, 0.6035], ["Si", 0.3308, 0.1637, 0.6044], ["Si", 0.4982, 0.4994, 0.6045], ["Si", 0.6683, 0.8348, 0.6043], ["Si", 0.5018, 0.9999, 0.6025], ["Si", 0.6651, 0.333, 0.6032], ["Si", 0.8325, 0.6627, 0.6039], ["Si", 0.8328, 0.1672, 0.6041], ["C", 0.1678, 0.6655, 0.5894], ["C", 0.3358, 0.0018, 0.5888], ["C", 0.1662, 0.1667, 0.5908], ["C", 0.3326, 0.499, 0.5905], ["C", 0.5017, 0.8332, 0.5899], ["C", 0.4976, 0.3327, 0.5905], ["C", 0.6664, 0.6662, 0.5905], ["C", 0.8347, 1.0, 0.5904], ["C", 0.6672, 0.1675, 0.5895], ["C", 0.8341, 0.4982, 0.5901], ["C", 0.9991, 0.831, 0.5898], ["C", 0.0008, 0.3339, 0.5905], ["Si", 0.1667, 0.6658, 0.5479], ["Si", 0.3342, 0.0009, 0.5477], ["Si", 0.1666, 0.167, 0.5486], ["Si", 0.3329, 0.4994, 0.5485], ["Si", 0.5004, 0.8331, 0.5481], ["Si", 0.499, 0.333, 0.5485], ["Si", 0.6664, 0.6665, 0.5485], ["Si", 0.8336, 0.9999, 0.5485], ["Si", 0.6669, 0.167, 0.5481], ["Si", 0.8336, 0.4994, 0.5483], ["Si", 0.9992, 0.8327, 0.5481], ["Si", 0.0003, 0.3336, 0.5486], ["C", 0.1667, 0.5, 0.5343], ["C", 0.3333, 0.8333, 0.5343], ["C", 0.1667, 1.0, 0.5343], ["C", 0.3333, 0.3333, 0.5343], ["C", 0.5, 0.6667, 0.5343], ["C", 0.5, 0.1667, 0.5343], ["C", 0.6667, 0.5, 0.5343], ["C", 0.8333, 0.8333, 0.5343], ["C", 0.6667, 1.0, 0.5343], ["C", 0.8333, 0.3333, 0.5343], ["C", 0.0, 0.6667, 0.5343], ["C", 0.0, 0.1667, 0.5343], ["Si", 0.1667, 0.5, 0.4926], ["Si", 0.3333, 0.8333, 0.4926], ["Si", 0.1667, 1.0, 0.4926], ["Si", 0.3333, 0.3333, 0.4926], ["Si", 0.5, 0.6667, 0.4926], ["Si", 0.5, 0.1667, 0.4926], ["Si", 0.6667, 0.5, 0.4926], ["Si", 0.8333, 0.8333, 0.4926], ["Si", 0.6667, 1.0, 0.4926], ["Si", 0.8333, 0.3333, 0.4926], ["Si", 0.0, 0.6667, 0.4926], ["Si", 0.0, 0.1667, 0.4926], ["C", 0.1667, 0.6667, 0.4787], ["C", 0.3333, 0.0, 0.4787], ["C", 0.1667, 0.1667, 0.4787], ["C", 0.3333, 0.5, 0.4787], ["C", 0.5, 0.8333, 0.4787], ["C", 0.5, 0.3333, 0.4787], ["C", 0.6667, 0.6667, 0.4787], ["C", 0.8333, 0.0, 0.4787], ["C", 0.6667, 0.1667, 0.4787], ["C", 0.8333, 0.5, 0.4787], ["C", 0.0, 0.8333, 0.4787], ["C", 0.0, 0.3333, 0.4787], ["Si", 0.1667, 0.6667, 0.4371], ["Si", 0.3333, 0.0, 0.4371], ["Si", 0.1667, 0.1667, 0.4371], ["Si", 0.3333, 0.5, 0.4371], ["Si", 0.5, 0.8333, 0.4371], ["Si", 0.5, 0.3333, 0.4371], ["Si", 0.6667, 0.6667, 0.4371], ["Si", 0.8333, 0.0, 0.4371], ["Si", 0.6667, 0.1667, 0.4371], ["Si", 0.8333, 0.5, 0.4371], ["Si", 0.0, 0.8333, 0.4371], ["Si", 0.0, 0.3333, 0.4371], ["C", 1.0, 0.5, 0.4234], ["C", 0.1667, 0.8333, 0.4234], ["C", 0.0, 0.0, 0.4234], ["C", 0.1667, 0.3333, 0.4234], ["C", 0.3333, 0.6667, 0.4234], ["C", 0.3333, 0.1667, 0.4234], ["C", 0.5, 0.5, 0.4234], ["C", 0.6667, 0.8333, 0.4234], ["C", 0.5, 1.0, 0.4234], ["C", 0.6667, 0.3333, 0.4234], ["C", 0.8333, 0.6667, 0.4234], ["C", 0.8333, 0.1667, 0.4234], ["Si", 1.0, 0.5, 0.3817], ["Si", 0.1667, 0.8333, 0.3817], ["Si", 0.0, 0.0, 0.3817], ["Si", 0.1667, 0.3333, 0.3817], ["Si", 0.3333, 0.6667, 0.3817], ["Si", 0.3333, 0.1667, 0.3817], ["Si", 0.5, 0.5, 0.3817], ["Si", 0.6667, 0.8333, 0.3817], ["Si", 0.5, 1.0, 0.3817], ["Si", 0.6667, 0.3333, 0.3817], ["Si", 0.8333, 0.6667, 0.3817], ["Si", 0.8333, 0.1667, 0.3817], ["C", 0.1667, 0.6667, 0.3678], ["C", 0.3333, 0.0, 0.3678], ["C", 0.1667, 0.1667, 0.3678], ["C", 0.3333, 0.5, 0.3678], ["C", 0.5, 0.8333, 0.3678], ["C", 0.5, 0.3333, 0.3678], ["C", 0.6667, 0.6667, 0.3678], ["C", 0.8333, 0.0, 0.3678], ["C", 0.6667, 0.1667, 0.3678], ["C", 0.8333, 0.5, 0.3678], ["C", 0.0, 0.8333, 0.3678], ["C", 0.0, 0.3333, 0.3678], ["H", 0.1667, 0.6667, 0.3442], ["H", 0.3333, 0.0, 0.3442], ["H", 0.1667, 0.1667, 0.3442], ["H", 0.3333, 0.5, 0.3442], ["H", 0.5, 0.8333, 0.3442], ["H", 0.5, 0.3333, 0.3442], ["H", 0.6667, 0.6667, 0.3442], ["H", 0.8333, 0.0, 0.3442], ["H", 0.6667, 0.1667, 0.3442], ["H", 0.8333, 0.5, 0.3442], ["H", 0.0, 0.8333, 0.3442], ["H", 0.0, 0.3333, 0.3442], ["Si", 0.0003, 0.5022, 0.9989], ["Si", 0.1676, 0.8312, 0.0016], ["Si", 0.9938, 0.0027, 0.9986], ["Si", 0.1689, 0.3327, 0.0006], ["Si", 0.3323, 0.6666, 0.0003], ["Si", 0.3317, 0.1642, 0.9995], ["Si", 0.5008, 0.4994, 0.9999], ["Si", 0.662, 0.8317, 0.0006], ["Si", 0.4982, 0.9987, 0.0007], ["Si", 0.667, 0.3348, 0.9979], ["Si", 0.8358, 0.6686, 0.997], ["Si", 0.8334, 0.1695, 0.0007], ["C", 0.1658, 0.6647, 0.0143], ["C", 0.333, 0.0002, 0.0142], ["C", 0.1651, 0.1648, 0.0132], ["C", 0.3346, 0.5005, 0.0135], ["C", 0.4975, 0.8329, 0.0145], ["C", 0.4995, 0.3324, 0.013], ["C", 0.6679, 0.6664, 0.0127], ["C", 0.8294, 0.0001, 0.0138], ["C", 0.6655, 0.1679, 0.0131], ["C", 0.8329, 0.501, 0.0123], ["C", 0.9999, 0.836, 0.0123], ["C", 0.0021, 0.3352, 0.0136], ["Si", 0.1663, 0.6658, 0.0556], ["Si", 0.3333, 0.0003, 0.0556], ["Si", 0.1662, 0.1658, 0.0551], ["Si", 0.3336, 0.5001, 0.0554], ["Si", 0.4994, 0.8333, 0.0557], ["Si", 0.5001, 0.3331, 0.055], ["Si", 0.6672, 0.6662, 0.0549], ["Si", 0.8326, 0.9999, 0.0554], ["Si", 0.6663, 0.167, 0.0551], ["Si", 0.833, 0.5002, 0.0545], ["Si", 0.9995, 0.8338, 0.0547], ["Si", 0.0006, 0.334, 0.0553], ["C", 0.1667, 0.5, 0.0692], ["C", 0.3333, 0.8333, 0.0692], ["C", 0.1667, 1.0, 0.0692], ["C", 0.3333, 0.3333, 0.0692], ["C", 0.5, 0.6667, 0.0692], ["C", 0.5, 0.1667, 0.0692], ["C", 0.6667, 0.5, 0.0692], ["C", 0.8333, 0.8333, 0.0692], ["C", 0.6667, 1.0, 0.0692], ["C", 0.8333, 0.3333, 0.0692], ["C", 0.0, 0.6667, 0.0692], ["C", 0.0, 0.1667, 0.0692], ["Si", 0.1667, 0.5, 0.1109], ["Si", 0.3333, 0.8333, 0.1109], ["Si", 0.1667, 1.0, 0.1109], ["Si", 0.3333, 0.3333, 0.1109], ["Si", 0.5, 0.6667, 0.1109], ["Si", 0.5, 0.1667, 0.1109], ["Si", 0.6667, 0.5, 0.1109], ["Si", 0.8333, 0.8333, 0.1109], ["Si", 0.6667, 1.0, 0.1109], ["Si", 0.8333, 0.3333, 0.1109], ["Si", 0.0, 0.6667, 0.1109], ["Si", 0.0, 0.1667, 0.1109], ["C", 0.1667, 0.6667, 0.1248], ["C", 0.3333, 0.0, 0.1248], ["C", 0.1667, 0.1667, 0.1248], ["C", 0.3333, 0.5, 0.1248], ["C", 0.5, 0.8333, 0.1248], ["C", 0.5, 0.3333, 0.1248], ["C", 0.6667, 0.6667, 0.1248], ["C", 0.8333, 0.0, 0.1248], ["C", 0.6667, 0.1667, 0.1248], ["C", 0.8333, 0.5, 0.1248], ["C", 0.0, 0.8333, 0.1248], ["C", 0.0, 0.3333, 0.1248], ["Si", 0.1667, 0.6667, 0.1663], ["Si", 0.3333, 0.0, 0.1663], ["Si", 0.1667, 0.1667, 0.1663], ["Si", 0.3333, 0.5, 0.1663], ["Si", 0.5, 0.8333, 0.1663], ["Si", 0.5, 0.3333, 0.1663], ["Si", 0.6667, 0.6667, 0.1663], ["Si", 0.8333, 0.0, 0.1663], ["Si", 0.6667, 0.1667, 0.1663], ["Si", 0.8333, 0.5, 0.1663], ["Si", 0.0, 0.8333, 0.1663], ["Si", 0.0, 0.3333, 0.1663], ["C", 1.0, 0.5, 0.1801], ["C", 0.1667, 0.8333, 0.1801], ["C", 0.0, 0.0, 0.1801], ["C", 0.1667, 0.3333, 0.1801], ["C", 0.3333, 0.6667, 0.1801], ["C", 0.3333, 0.1667, 0.1801], ["C", 0.5, 0.5, 0.1801], ["C", 0.6667, 0.8333, 0.1801], ["C", 0.5, 1.0, 0.1801], ["C", 0.6667, 0.3333, 0.1801], ["C", 0.8333, 0.6667, 0.1801], ["C", 0.8333, 0.1667, 0.1801], ["Si", 1.0, 0.5, 0.2218], ["Si", 0.1667, 0.8333, 0.2218], ["Si", 0.0, 0.0, 0.2218], ["Si", 0.1667, 0.3333, 0.2218], ["Si", 0.3333, 0.6667, 0.2218], ["Si", 0.3333, 0.1667, 0.2218], ["Si", 0.5, 0.5, 0.2218], ["Si", 0.6667, 0.8333, 0.2218], ["Si", 0.5, 1.0, 0.2218], ["Si", 0.6667, 0.3333, 0.2218], ["Si", 0.8333, 0.6667, 0.2218], ["Si", 0.8333, 0.1667, 0.2218], ["C", 0.1667, 0.6667, 0.2357], ["C", 0.3333, 0.0, 0.2357], ["C", 0.1667, 0.1667, 0.2357], ["C", 0.3333, 0.5, 0.2357], ["C", 0.5, 0.8333, 0.2357], ["C", 0.5, 0.3333, 0.2357], ["C", 0.6667, 0.6667, 0.2357], ["C", 0.8333, 0.0, 0.2357], ["C", 0.6667, 0.1667, 0.2357], ["C", 0.8333, 0.5, 0.2357], ["C", 0.0, 0.8333, 0.2357], ["C", 0.0, 0.3333, 0.2357], ["H", 0.1667, 0.6667, 0.2592], ["H", 0.3333, 0.0, 0.2592], ["H", 0.1667, 0.1667, 0.2592], ["H", 0.3333, 0.5, 0.2592], ["H", 0.5, 0.8333, 0.2592], ["H", 0.5, 0.3333, 0.2592], ["H", 0.6667, 0.6667, 0.2592], ["H", 0.8333, 0.0, 0.2592], ["H", 0.6667, 0.1667, 0.2592], ["H", 0.8333, 0.5, 0.2592], ["H", 0.0, 0.8333, 0.2592], ["H", 0.0, 0.3333, 0.2592], ["O", 0.0052, 0.5009, 0.9629], ["Nd", 0.7644, 0.0003, 0.9299], ["O", 0.319, 0.0149, 0.7816], ["Nd", 0.4844, 0.9523, 0.8062], ["O", 0.158, 0.4785, 0.753], ["O", 0.4945, 0.4956, 0.9628], ["O", 0.485, 0.6553, 0.7565], ["Nd", 0.4065, 0.5029, 0.8013], ["O", 0.8773, 0.2286, 0.7575], ["O", 0.9502, 0.237, 0.9062], ["Sc", 0.1585, 0.9645, 0.6681], ["O", 0.7344, 0.6021, 0.7015], ["O", 0.0404, 0.7349, 0.6851], ["O", 0.6458, 0.825, 0.9648], ["O", 0.1948, 0.7967, 0.7411], ["O", 0.5072, 0.0029, 0.6388], ["O", 0.1504, 0.0155, 0.8568], ["Sc", 0.3334, 0.5984, 0.8756], ["O", 0.4953, 0.507, 0.6412], ["Sc", 0.3096, 0.6767, 0.7402], ["Nd", 0.8249, 0.4676, 0.6756], ["Nd", 0.9582, 0.7739, 0.7271], ["O", 0.6691, 0.8343, 0.6409], ["O", 0.4503, 0.7859, 0.9088], ["O", 0.6548, 0.3303, 0.6395], ["Sc", 0.97, 0.4621, 0.7614], ["O", 0.9603, 0.1715, 0.8276], ["Sc", 0.4657, 0.249, 0.7825], ["Sc", 0.3611, 0.0005, 0.7327], ["O", 0.1775, 0.6458, 0.8703], ["Nd", 0.9642, 0.1296, 0.6718], ["Nd", 0.7397, 0.5428, 0.9152], ["O", 0.8327, 0.1664, 0.6397], ["O", 0.6603, 0.1976, 0.6918], ["O", 0.4739, 0.2945, 0.9103], ["Sc", 0.5171, 0.1656, 0.9365], ["Nd", 0.9957, 0.9869, 0.8162], ["O", 0.5172, 0.6509, 0.6914], ["O", 0.0616, 0.7372, 0.8271], ["O", 0.8437, 0.1832, 0.9645], ["O", 0.9639, 0.7267, 0.8967], ["O", 0.182, 0.8407, 0.6366], ["Sc", 0.6912, 0.2254, 0.735], ["O", 0.7676, 0.9617, 0.8789], ["O", 0.9643, 0.961, 0.7637], ["O", 0.6599, 0.3302, 0.9615], ["Sc", 0.6705, 0.6692, 0.6634], ["O", 0.0106, 0.513, 0.6411], ["O", 0.9333, 0.4281, 0.8081], ["Sc", 0.4972, 0.6617, 0.9367], ["Sc", 0.1724, 0.6869, 0.6632], ["O", 0.5026, 0.928, 0.7365], ["Nd", 0.5058, 0.4735, 0.7292], ["O", 0.4893, 0.9945, 0.964], ["O", 0.5136, 0.7439, 0.8525], ["O", 0.699, 0.9753, 0.7935], ["Sc", 0.0161, 0.3444, 0.9431], ["Sc", 0.868, 0.1647, 0.8654], ["Sc", 0.3264, 0.5014, 0.6702], ["O", 0.8014, 0.7781, 0.8259], ["Nd", 0.7911, 0.5608, 0.8158], ["O", 0.3261, 0.1475, 0.641], ["Sc", 0.3433, 0.3345, 0.9376], ["O", 0.6894, 0.547, 0.8642], ["O", 0.3105, 0.3123, 0.7684], ["O", 0.976, 0.0076, 0.9625], ["O", 0.2711, 0.9407, 0.9106], ["Sc", 0.8092, 0.1939, 0.8017], ["Sc", 0.1458, 0.8231, 0.8692], ["O", 0.7678, 0.9744, 0.7024], ["O", 0.4283, 0.3031, 0.8232], ["O", 0.272, 0.3604, 0.7041], ["O", 0.2743, 0.6477, 0.6962], ["Nd", 0.0493, 0.8773, 0.9351], ["O", 0.8451, 0.4285, 0.7264], ["O", 0.273, 0.7131, 0.7951], ["O", 0.178, 0.8231, 0.9657], ["O", 0.0822, 0.0224, 0.7032], ["O", 0.6753, 0.7131, 0.9118], ["O", 0.1755, 0.3302, 0.9638], ["O", 0.8203, 0.647, 0.6399], ["Sc", 0.3357, 0.8344, 0.9381], ["O", 0.167, 0.338, 0.642], ["O", 0.3354, 0.6693, 0.64], ["O", 0.951, 0.6494, 0.7713], ["Nd", 0.3885, 0.1721, 0.8635], ["O", 0.3419, 0.4849, 0.9114], ["Sc", 0.1517, 0.8025, 0.7853], ["Sc", 0.1296, 0.5742, 0.8278], ["Nd", 0.5422, 0.8862, 0.6802], ["O", 0.4936, 0.2286, 0.7363], ["O", 0.6055, 0.4816, 0.7795], ["Nd", 0.7059, 0.8873, 0.7506], ["O", 0.8483, 0.678, 0.9609], ["O", 0.3393, 0.6731, 0.964], ["O", 0.3346, 0.1634, 0.9628], ["O", 0.6118, 0.0898, 0.9085], ["O", 0.3876, 0.9559, 0.8524], ["O", 0.0095, 0.9932, 0.6404], ["O", 0.2496, 0.484, 0.8381], ["Nd", 0.1114, 0.2238, 0.7422], ["Sc", 0.6978, 0.743, 0.865], ["O", 0.6855, 0.1235, 0.8441], ["Sc", 0.5495, 0.9466, 0.8745], ["Sc", 0.5014, 0.1555, 0.6627], ["O", 0.3466, 0.9857, 0.6884], ["O", 0.6274, 0.1962, 0.7851]]}, "definitions": "The barrier for holes is the channel's valence edge less the insulator's, and that for electrons is the insulator's conduction edge less the channel's. By our own rule, the glass's valence edge passes over one filled level for every 20 anions, which in oxides usually puts it 0.2 to 0.7 eV under the highest, and with nitrogen can put it further. Its conduction edge passes over up to as many empty levels that are spread over fewer than ten atoms.", "run_times": ["r²SCAN and HSE06 on the channel's crystal in our DFT code (8 atoms): 8 s on 16 vCPUs (Intel Xeon).", "melt, quench and vibrations of the glass with PET-MAD, 6 runs (100 atoms): 1,866 to 2,410 s each on 4 vCPUs (AMD EPYC).", "r²SCAN relaxation of the glass in our DFT code, 6 runs (100 atoms): 158 to 537 s each on 16 vCPUs (AMD EPYC).", "levels of the glass in our DFT code, once with HSE06 and twice with dielectric-dependent PBE0, 6 runs (100 atoms): 248 to 1,832 s each on 16 vCPUs (AMD EPYC, Intel Xeon).", "melt and quench of the insulator on the channel with PET-MAD, 10 runs (275 atoms): 833 to 2,153 s each on 16 vCPUs (AMD EPYC, Intel Xeon).", "r²SCAN relaxation of the stack in our DFT code, 10 runs (371 atoms): 246 to 1,046 s each on 16 vCPUs (AMD EPYC, Intel Xeon)."]}